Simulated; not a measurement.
{"formula": "NbS2", "space_group": "R3m", "property": "a calculation that gave no result", "of": {"calculation": "a fit to the energies of spin orders", "settings": {"transition": "Néel"}}, "method": {"name": "a fit to the energies of spin orders, for the crystal as relaxed in r²SCAN+rVV10", "program": "The DFT code for the ground state"}, "notes": ["The remaining notes are on the crystal's structure and ground state.", "r²SCAN+rVV10 can choose the wrong magnetic order, or give one to a crystal that really has none."], "caution": "The crystal's structure or ground state is in some doubt; see the notes after the results.", "structure": {"cell": {"a": 3.34, "c": 18.385}, "sites": [["Nb", "3a", 0, 0, 0], ["S", "3a", 0, 0, 0.2487], ["S", "3a", 0, 0, 0.4183]], "relaxed_in": "r²SCAN+rVV10", "starting_structure": "a calculated one from the Alexandria database"}, "ground_state": {"method": "r²SCAN+rVV10", "program": "dft", "energy_above_hull_meV_per_atom": 0, "magnetic_order": "antiferromagnetic"}, "notes_on_the_results": {"notes": ["Like atoms have unlike moments in this crystal, so its orders don't differ by their spins' directions alone.", "The remaining notes are on the crystal's structure and ground state.", "The crystal's relaxation began in space group Fmm2 with 3 atoms in the primitive cell, and didn't keep that symmetry, though it ended within 0.03 Å of some that it had lacked.", "Calculated moments can open a gap as narrow as this crystal's in one that is really a metal, as r²SCAN's do in TaSe₂, though a real gap may also be wider."]}}